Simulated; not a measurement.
{"title": "the dangling bond of (*C)₃Si• taking Cl from BCl₃, on 4H-SiC(0001), with one H on each top Si atom", "sort": "a dangling bond's halogenation", "process": "chemical etching, by neutral molecules or atoms in a vacuum, with no ions, light or solvent", "equation": "(*C)₃Si• + BCl₃(g) → (*C)₃SiCl + BCl₂(g)", "notation": "A star marks an atom that is bound to the rest of the solid, a dot a dangling bond, and (g) one molecule or atom in the gas.", "surface": "4H-SiC(0001), with one H on each top Si atom. On the reacting Si atom, H was taken off, which leaves a dangling bond.", "molecules": ["BCl₃, boron trichloride"], "series": [{"series": "A dangling bond takes a halogen from a molecule (the surface: 4H-SiC(0001), with one H on each top Si atom; the site: 1; the atom's end groups: none; the atom's bonds to the solid: 3)", "what_changes": "the etchant", "here": "BCl₃"}, {"series": "A dangling bond takes a halogen from a molecule (the etchant: BCl₃; the atom's end groups: none; the atom's bonds to the solid: 3)", "what_changes": "the surface and its site", "here": "4H-SiC(0001), with one H on each top Si atom; site 1; (*C)₃Si"}], "method": {"slab": "The slab was cut from the bulk crystal, with 4 bilayers and an H-capped back. The lowest bilayer and its H are held. For this record DFT relaxed all but the 36 held atoms of the slab's 119 (Si₄₈C₄₈H₂₃), in a periodic cell of 10.65 by 10.65 Å at 120° (0.98 nm²) that is 27.5 Å high. The cell's sides and the held atoms' places were set beforehand, with our DFT code, another plane-wave PAW code.", "dft": "Plane-wave PAW DFT in VASP 6.6.1, with a cutoff of 500 eV, the Γ point alone, Gaussian smearing of 0.01 eV and a dipole correction. Each gas is one molecule in a box, at the same cutoff. The PAW datasets are VASP's B_GW, C_GW_new, Cl_h, H_GW and Si, whose projectors are applied in real space on slabs. Structures were converged on r²SCAN+rVV10's own forces, to 0.03 eV/Å unless a doubt says otherwise, by our optimiser, in which a learned potential only chooses the next point. Each energy is then a single point from a fresh start, with its total moment held at a whole number. Where a closed shell on a slab had orbitals that polarise easily, or a narrow gap, a start with opposed moments was tried too, and a triplet if that won, if the gap was narrow or, in r²SCAN+rVV10, if one atom had filled and empty levels close together. A molecule with a small gap was tried at other total moments. Other methods began from r²SCAN+rVV10's moments, and on a slab kept an open shell's total. The lowest state is given, and that search can miss a lower one. The values in HSE06-D3(BJ), rev-vdW-DF2 and RPBE are such single points on r²SCAN+rVV10's structures, and not those methods' own minima or saddles. RPBE has no dispersion term, so can put a state that dispersion binds, as it does a large adsorbed molecule, far too high. Short launches in RPBE start each run, seed its spins, and print the charges of r²SCAN+rVV10's orbitals, which they then hold still. Their energies and forces, of which VASP can warn, aren't used. HSE06's exact exchange is on VASP's coarser grid (PRECFOCK = Fast), which by an estimate puts about 1% of such cases off by 0.02 to 0.05 eV, or over 10% of a small value.", "search": "Paths were searched with the potential PET-MAD (PET-MAD-S 1.6, learned from r²SCAN without spin), with D3(BJ) added. From 1 choice of reacting atoms it relaxed 112 poses with the bonds half made, tried to climb from 17 of them to saddles, and drove the bonds from 26 other starts, and found 1 path. 2 of the lowest paths were then tried in DFT. The record gives one that runs downhill from the gas if there is one, and otherwise the lowest, preferring those without side reactions. Each saddle has a negative curvature in DFT, and was followed down on both sides. A lower path, or another reaction altogether, may exist. Any barrier between the gas and the path's start wasn't searched for in DFT. Beside those counts, a second search from 40 new starts, with another learned potential, offered DFT two further paths. The path that is given came from it. The lowest product was also sought by a second search, from new starts.", "clusters": "A value “on a cluster” is the slab's in HSE06-D3(BJ), plus the named method's less HSE06-D3(BJ)'s on C3H9BCl3Si, which is cut from each structure around the reacting atoms, with H on its 9 cut bonds. A gas is its own cluster. Those runs are PySCF's, all-electron and scalar-relativistic (X2C), with density fitting and no counterpoise correction. The functionals are in x2c-TZVPPall with added diffuse functions, and the VV10 and rVV10 terms are evaluated on densities that were converged without them. CCSD(T) is on restricted Hartree–Fock orbitals in x2c-TZVPPall, with a frozen core, and without the empty natural orbitals that MP2 and HSE06 hardly fill. MP2 adds those orbitals and the step to x2c-QZVPPall with diffuse functions, without extrapolating. Whatever the cluster leaves out, such as most of a molecule's binding by dispersion, stays the hybrid's. As a test of the cut, the change from r²SCAN+rVV10 to HSE06-D3(BJ) in the barrier differs by 0.07 eV between cluster and slab, or 13% of that value. In six steps of deposition, ωB97M-V's values on a cluster lay a mean 0.07 eV (6%) from its values on the whole slab in our DFT code, mostly binding more, and 0.19 eV (25%) for one adsorption.", "zero_point_terms": "They are harmonic, from the vibrations of 8 atoms at and around the reacting bonds, with all the others held. DFT's are from central differences of 0.03 Å, which soften the turning of an X–H, so that a free H₂'s or HF's reads up to about 200i cm⁻¹. "}, "known_errors": ["For five abstractions of H from silanes and germane by H or Br atoms in the gas, whose measured activation energies are 0.03 to 0.22 eV, r²SCAN+rVV10 and HSE06-D3(BJ) gave no barrier, and CCSD(T) on r²SCAN+rVV10's paths was 67% too low, so all missed our mark. These checks, and any counts of repeated searches, are from calculations in our DFT code, another code. The quickest 26 of 28 steps that were searched afresh in both codes had the same sort of outcome, though in one a search found only a part of the path. Their r²SCAN+rVV10 barriers and other energies differed by a mean 0.018 eV (under 2%), and by at most 0.05 eV but for two reaction energies (0.13 and 0.28 eV), whose searches probably found different products. The other 2 weren't compared.", "In a random 44 steps with a whole barrier, a harder search from another seed moved that by a mean 0.04 eV (3%), and lowered no highest saddle by over 0.05 eV, but in two it found only a barrier 0.3 or 0.5 eV (5 or 48%) higher. Of eight with a partial or stray path, it lowered one by 1.05 eV (75% of those barriers' mean). Of 11 with no barrier, it gave a saddle in one. ", "Energies are electronic ones, extrapolated to no smearing, with no zero-point, thermal or entropy terms and no spin–orbit coupling. They hold for this slab and coverage, and the slab's size wasn't varied for this case."], "doubts": ["Semilocal DFT spreads an unpaired electron too widely, which usually lowers a radical's barriers, and can remove them."], "reacting_bonds": {"mechanism_searched": "The reacting Si atom takes Cl from the molecule, whose rest leaves as a radical.", "site_and_mechanism": "directly", "bonds_to_form": ["Si85–Cl121"], "bonds_to_break": ["Cl121–B120"]}, "outcome": "One saddle was found on the path.", "values": [{"quantity": "barrier", "definition": "The energy of the saddle less that of the path's start.", "eV": {"r²SCAN+rVV10": 0.55, "CCSD(T) on a cluster": 0.76, "HSE06-D3(BJ)": 0.58, "rev-vdW-DF2": 0.55, "RPBE": 0.88, "ωB97M-V on a cluster": 0.71}, "agreement": "The slab's 3 methods with dispersion span 0.03 eV, or 5% of r²SCAN+rVV10's value.", "zero_point_term_to_add_eV": {"r²SCAN+rVV10": -0.03}}, {"quantity": "saddle's energy from the gas", "definition": "The energy of the saddle less that of the reactants apart. It's negative where the saddle lies below the gas's level.", "eV": {"r²SCAN+rVV10": 0.25, "CCSD(T) on a cluster": 0.39, "HSE06-D3(BJ)": 0.18, "rev-vdW-DF2": 0.24, "RPBE": 1.01, "ωB97M-V on a cluster": 0.34}, "agreement": "The slab's 3 methods with dispersion agree on the sign, and span 0.07 eV, or 28% of r²SCAN+rVV10's value. RPBE, without dispersion, has the same sign as r²SCAN+rVV10.", "zero_point_term_to_add_eV": {"r²SCAN+rVV10": -0.02}}, {"quantity": "reverse barrier", "definition": "The energy of the saddle less that of the path's end.", "eV": {"r²SCAN+rVV10": 0.32, "CCSD(T) on a cluster": 0.6, "HSE06-D3(BJ)": 0.35, "rev-vdW-DF2": 0.19, "RPBE": 0.31, "ωB97M-V on a cluster": 0.55}, "agreement": "The slab's 3 methods with dispersion span 0.16 eV, or 50% of r²SCAN+rVV10's value.", "zero_point_term_to_add_eV": {"r²SCAN+rVV10": -0.01}}, {"quantity": "largest rise", "definition": "Each method's own largest rise from one state to a later one, between the reactants and the products, among the states that it calculated. In r²SCAN+rVV10 it's from the path's start to the saddle.", "eV": {"r²SCAN+rVV10": 0.55, "CCSD(T) on a cluster": 0.76, "HSE06-D3(BJ)": 0.58, "rev-vdW-DF2": 0.61, "RPBE": 1.01, "ωB97M-V on a cluster": 0.71}, "agreement": "The slab's 3 methods with dispersion span 0.06 eV, or 11% of r²SCAN+rVV10's value.", "zero_point_term_to_add_eV": {"r²SCAN+rVV10": -0.03}}, {"quantity": "adsorption energy", "definition": "The energy of the path's start less that of the reactants apart. It's negative where the gas binds, before it reacts. Only places near the reacting sites were searched.", "eV": {"r²SCAN+rVV10": -0.3, "CCSD(T) on a cluster": -0.37, "HSE06-D3(BJ)": -0.41, "rev-vdW-DF2": -0.31, "RPBE": 0.13, "ωB97M-V on a cluster": -0.37}, "agreement": "The slab's 3 methods with dispersion agree on the sign, and span 0.11 eV, or 37% of r²SCAN+rVV10's value. RPBE, without dispersion, has the opposite sign to r²SCAN+rVV10.", "zero_point_term_to_add_eV": {"r²SCAN+rVV10": 0.0}}, {"quantity": "reaction energy", "definition": "The energy of the products apart less that of the reactants apart. It's negative where the step releases energy. The surface after was relaxed from this path's end, and may not be in its lowest form.", "eV": {"r²SCAN+rVV10": 0.18, "CCSD(T) on a cluster": 0.1, "HSE06-D3(BJ)": 0.16, "rev-vdW-DF2": 0.3, "RPBE": 0.57, "ωB97M-V on a cluster": 0.1}, "agreement": "The slab's 3 methods with dispersion agree on the sign, and span 0.14 eV, or 78% of r²SCAN+rVV10's value. RPBE, without dispersion, has the same sign as r²SCAN+rVV10.", "zero_point_term_to_add_eV": {"r²SCAN+rVV10": -0.03}}, {"quantity": "reaction energy before anything leaves", "definition": "The energy of the path's end less that of the reactants apart.", "eV": {"r²SCAN+rVV10": -0.07, "CCSD(T) on a cluster": -0.21, "HSE06-D3(BJ)": -0.18, "rev-vdW-DF2": 0.05, "RPBE": 0.7, "ωB97M-V on a cluster": -0.21}, "agreement": "The slab's 3 methods with dispersion disagree on the sign, and span 0.23 eV. RPBE, without dispersion, has the opposite sign to r²SCAN+rVV10.", "zero_point_term_to_add_eV": {"r²SCAN+rVV10": -0.02}}, {"quantity": "desorption energy of what leaves", "definition": "The energy of the products apart less that of the path's end. It includes the surface's relaxation afterwards, and no barrier to it was searched for.", "eV": {"r²SCAN+rVV10": 0.25, "CCSD(T) on a cluster": 0.31, "HSE06-D3(BJ)": 0.33, "rev-vdW-DF2": 0.25, "RPBE": -0.12, "ωB97M-V on a cluster": 0.31}, "agreement": "The slab's 3 methods with dispersion agree on the sign, and span 0.08 eV, or 32% of r²SCAN+rVV10's value. RPBE, without dispersion, has the opposite sign to r²SCAN+rVV10.", "zero_point_term_to_add_eV": {"r²SCAN+rVV10": -0.01}}], "rate_constants": {"about": "log₁₀ of rates in s⁻¹ over one saddle at one site, by harmonic transition-state theory. Each takes its method's energies, and r²SCAN+rVV10's quantum vibrations of the atoms that the zero-point terms cover, with those under 50 cm⁻¹ raised to that. The spread is that of the methods with dispersion. It isn't the whole error, since tunnelling, other paths, anharmonic motion and the other atoms' entropy are left out. None is given where a barrier is too low for the theory, or from a molecule that the method binds by under 3kT. They haven't been checked against measurements, and aren't rates of growth or etching.", "tables": [{"of": "From the gas over the saddle. It's for a free site and an ideal gas at 1 Torr, and holds while adsorbed molecules mostly desorb again. None is given where they would mostly fill the site.", "rates": [{"celsius": 25, "log10_per_second": {"r²SCAN+rVV10": -3.1, "CCSD(T) on a cluster": -5.3, "HSE06-D3(BJ)": -1.8, "rev-vdW-DF2": -2.8, "RPBE": -15.9, "ωB97M-V on a cluster": -4.6}, "spread_in_decades": 3.5}, {"celsius": 250, "log10_per_second": {"r²SCAN+rVV10": -0.9, "CCSD(T) on a cluster": -2.2, "HSE06-D3(BJ)": -0.1, "rev-vdW-DF2": -0.7, "RPBE": -8.2, "ωB97M-V on a cluster": -1.7}, "spread_in_decades": 2.1}, {"celsius": 600, "log10_per_second": {"r²SCAN+rVV10": 0.5, "CCSD(T) on a cluster": -0.3, "HSE06-D3(BJ)": 0.9, "rev-vdW-DF2": 0.6, "RPBE": -3.9, "ωB97M-V on a cluster": 0.0}, "spread_in_decades": 1.2}]}, {"of": "From the path's start over the saddle. The molecule can desorb instead, so this doesn't rank gases by how readily they react.", "rates": [{"celsius": 25, "log10_per_second": {"r²SCAN+rVV10": 3.3, "CCSD(T) on a cluster": -0.2, "HSE06-D3(BJ)": 2.8, "rev-vdW-DF2": 3.4, "RPBE": null, "ωB97M-V on a cluster": 0.6}, "spread_in_decades": 3.6}, {"celsius": 250, "log10_per_second": {"r²SCAN+rVV10": 7.2, "CCSD(T) on a cluster": 5.2, "HSE06-D3(BJ)": 6.9, "rev-vdW-DF2": 7.2, "RPBE": null, "ωB97M-V on a cluster": 5.6}, "spread_in_decades": 2.0}, {"celsius": 600, "log10_per_second": {"r²SCAN+rVV10": 9.2, "CCSD(T) on a cluster": 8.0, "HSE06-D3(BJ)": 9.1, "rev-vdW-DF2": 9.3, "RPBE": null, "ωB97M-V on a cluster": 8.3}, "spread_in_decades": 1.3}]}, {"of": "Backwards from the path's end over the saddle. The molecule can desorb instead, so this doesn't rank gases by how readily they react.", "rates": [{"celsius": 25, "log10_per_second": {"r²SCAN+rVV10": 6.5, "CCSD(T) on a cluster": 1.8, "HSE06-D3(BJ)": 6.0, "rev-vdW-DF2": 8.8, "RPBE": null, "ωB97M-V on a cluster": 2.6}, "spread_in_decades": 7.0}, {"celsius": 250, "log10_per_second": {"r²SCAN+rVV10": 8.8, "CCSD(T) on a cluster": 6.1, "HSE06-D3(BJ)": 8.5, "rev-vdW-DF2": 10.1, "RPBE": null, "ωB97M-V on a cluster": 6.5}, "spread_in_decades": 4.0}, {"celsius": 600, "log10_per_second": {"r²SCAN+rVV10": 10.0, "CCSD(T) on a cluster": 8.4, "HSE06-D3(BJ)": 9.8, "rev-vdW-DF2": 10.8, "RPBE": null, "ωB97M-V on a cluster": 8.6}, "spread_in_decades": 2.4}]}]}, "notes": ["A separate search over sites and conformers found no product of this equation alone that lies more than 0.05 eV below this path's."], "states": {"about": "All of these are r²SCAN+rVV10's, unless a key names another method. An atom's number is its place in the cell, and a bonded neighbour is any atom within about 1.3 times the sum of the covalent radii, which at a saddle can be a mere contact. Energies count from the surface before the step, with any arriving gas far away. An imaginary wavenumber is from DFT's curvature along a direction that the optimiser's model gave, so its size is roughly a lower limit. An atom's moment is that within its Voronoi cell. A slab's gap and edges are those of the whole thin slab at its k-points, surface states and underside included, so they aren't the material's own. Where a molecule has no bound empty level, its LUMO is a state of its box. The dipole is the whole cell's, and is positive where its positive end is on top. Bader's charges are from VASP's smooth valence density, in basins that critic2 found, and in tests lay up to 0.23 e from those of our DFT code (about 6% of Si's, and 10% of H's). ", "in_order": [{"state": "the surface before the step", "is": "a minimum", "bonded_neighbours_Å": {"Si85": "C82 1.88, C73 1.88, C83 1.88"}, "bader_charges_e": {"Si85": 2.06}, "moments_muB": {"cell": 1.0, "Si85": 0.64}, "gap_eV": {"r²SCAN+rVV10": 1.74, "HSE06-D3(BJ)": 2.21}, "band_edges_from_the_vacuum_eV": {"r²SCAN+rVV10": {"highest_filled": -5.37, "lowest_empty": -3.63}, "HSE06-D3(BJ)": {"highest_filled": -5.63, "lowest_empty": -3.42}}, "dipole_e_Å": -1.04}, {"state": "the arriving gas", "is": "a molecule of BCl₃", "lengths_Å": {"Cl121–B120": 1.74}, "bonded_neighbours_Å": {"B120": "Cl121 1.74, Cl122 1.74, Cl123 1.74", "Cl121": "B120 1.74"}, "bader_charges_e": {"B120": 2.1, "Cl121": -0.7}, "homo_lumo_gap_eV": {"r²SCAN+rVV10": 5.67, "HSE06-D3(BJ)": 6.54}}, {"state": "the path's start", "is": "a minimum", "energy_eV": -0.3, "lengths_Å": {"Si85–Cl121": 3.97, "Cl121–B120": 1.74}, "bonded_neighbours_Å": {"Si85": "C82 1.88, C83 1.88, C73 1.88", "B120": "Cl123 1.74, Cl122 1.74, Cl121 1.74", "Cl121": "B120 1.74"}, "bader_charges_e": {"Si85": 2.07, "B120": 2.08, "Cl121": -0.7, "sum over the atoms from the gas": -0.02}, "moments_muB": {"cell": 1.0, "Si85": 0.63}, "gap_eV": {"r²SCAN+rVV10": 1.71, "HSE06-D3(BJ)": 2.17}, "dipole_e_Å": -1.04}, {"state": "the saddle", "is": "a saddle", "energy_eV": 0.25, "lengths_Å": {"Si85–Cl121": 2.31, "Cl121–B120": 1.99}, "angles_deg": {"B120–Cl121–Si85": 140}, "imaginary_wavenumber_per_cm": 230, "bonded_neighbours_Å": {"Si85": "C73 1.86, C82 1.86, C83 1.86, Cl121 2.31", "B120": "Cl123 1.75, Cl122 1.75, Cl121 1.99", "Cl121": "B120 1.99, Si85 2.31"}, "bader_charges_e": {"Si85": 2.58, "B120": 1.6, "Cl121": -0.7}, "moments_muB": {"cell": 1.0, "B120": 0.54, "Si85": 0.17}, "gap_eV": {"r²SCAN+rVV10": 0.79, "HSE06-D3(BJ)": 1.08}, "dipole_e_Å": -1.37}, {"state": "the path's end", "is": "a minimum", "energy_eV": -0.07, "lengths_Å": {"Si85–Cl121": 2.08, "Cl121–B120": 3.31}, "bonded_neighbours_Å": {"Si85": "C73 1.87, C82 1.87, C83 1.87, Cl121 2.08", "B120": "Cl123 1.72, Cl122 1.72", "Cl121": "Si85 2.08"}, "bader_charges_e": {"Si85": 2.79, "B120": 1.43, "Cl121": -0.76}, "moments_muB": {"cell": 1.0, "B120": 0.81}, "gap_eV": {"r²SCAN+rVV10": 2.02, "HSE06-D3(BJ)": 2.72}, "dipole_e_Å": -1.15}, {"state": "the surface after the step", "is": "a minimum", "lengths_Å": {"Si85–Cl121": 2.07}, "bonded_neighbours_Å": {"Si85": "C83 1.87, C82 1.87, C73 1.87, Cl121 2.07", "Cl121": "Si85 2.07"}, "bader_charges_e": {"Si85": 2.79, "Cl121": -0.76}, "gap_eV": {"r²SCAN+rVV10": 2.82, "HSE06-D3(BJ)": 3.42}, "band_edges_from_the_vacuum_eV": {"r²SCAN+rVV10": {"highest_filled": -6.28, "lowest_empty": -3.46}, "HSE06-D3(BJ)": {"highest_filled": -6.67, "lowest_empty": -3.25}}, "dipole_e_Å": -1.12}, {"state": "the leaving gas", "is": "a molecule of BCl₂", "bonded_neighbours_Å": {"B120": "Cl123 1.72, Cl122 1.72"}, "bader_charges_e": {"B120": 1.43}, "moments_muB": {"molecule": 1.0, "B120": 0.82}, "homo_lumo_gap_eV": {"r²SCAN+rVV10": 2.81, "HSE06-D3(BJ)": 3.63}}]}, "structures": {"about": "Positions in Å of the reacting groups and the atoms that hold them, with the vacuum along +z. The minima and saddles are r²SCAN+rVV10's. The slab is periodic in its plane, so two bonded atoms may be printed a cell apart.", "the path's start": "C73 -0.88 4.61 14.65; C82 -3.55 3.07 14.65; C83 -3.55 6.16 14.65; Si85 -2.66 4.61 15.25; B120 -0.34 3.31 19.39; Cl121 -1.81 4.18 19.11; Cl122 1.17 4.17 19.55; Cl123 -0.37 1.58 19.54", "the saddle": "C73 -0.88 4.61 14.66; C82 -3.55 3.07 14.66; C83 -3.55 6.16 14.66; Si85 -2.66 4.61 15.20; B120 -1.61 3.97 19.05; Cl121 -2.67 4.66 17.51; Cl122 -0.08 4.77 19.29; Cl123 -1.81 2.25 19.32", "the path's end": "C73 -0.89 4.61 14.66; C82 -3.55 3.08 14.66; C83 -3.55 6.15 14.66; Si85 -2.66 4.61 15.24; B120 -0.71 3.50 19.75; Cl121 -2.66 4.61 17.32; Cl122 0.70 4.44 19.44; Cl123 -0.88 1.81 19.45"}, "notes_on_the_results": {"doubts": ["It ends on a hexagonally stacked bilayer, which is one of this polytype's two sorts of terrace."]}, "run_times": ["search for the step's paths with the learned potential PET-MAD and D3(BJ) (123 atoms): 3,295 s on 16 vCPUs (AMD EPYC).", "starts for a second search with the learned potential PET-MAD and D3(BJ) (123 atoms): 359 s on 8 vCPUs (AMD EPYC).", "searches for saddles and their ends with a learned potential, and not DFT (123 atoms): 46 s on one shared H100.", "single points on a second search's paths with the learned potential PET-MAD and D3(BJ) (123 atoms): 150 s on 4 vCPUs (Intel Xeon).", "search for the lowest product with the learned potential PET-MAD and D3(BJ) (123 atoms): 138 s on 16 vCPUs (Intel Xeon).", "first guesses at the step's saddles with the learned potential PET-MAD and D3(BJ) (123 atoms): 326 s on 16 vCPUs (Intel Xeon).", "relaxations with a learned potential, and not DFT (120 atoms): 5 s on one shared H100.", "checks of the proposed structures with the learned potential PET-MAD and D3(BJ) (123 atoms): 46 s on 8 vCPUs (Intel Xeon).", "single points of a molecule or a capped cluster in HSE06-D3(BJ), ωB97M-V, r²SCAN+rVV10, in a triple-zeta basis, in PySCF, 7 runs (3 to 17 atoms): 24 to 447 s each on 8 vCPUs (AMD EPYC, Intel Xeon).", "CCSD(T) of a molecule or a capped cluster in a triple-zeta basis, with MP2 in a quadruple-zeta one, in PySCF, 4 runs (13 to 17 atoms): 183 to 2,515 s each on 16 vCPUs (AMD EPYC, Intel Xeon).", "CCSD(T) of a molecule or a capped cluster in a triple-zeta basis, with MP2 in a quadruple-zeta one, in PySCF, 3 runs (3 to 14 atoms): 21 to 73 s each on 8 vCPUs (AMD EPYC, Intel Xeon)."]}